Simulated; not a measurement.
{"formula": "Mg2Cd3TeS4", "space_group": "I-4m2", "property": "point defect", "of": {"defect": "interstitial H"}, "method": {"name": "r²SCAN+rVV10 supercell at one k-point, searched from several starting structures in PBEsol, corrected for its size, and set against HSE06's band edges", "program": "VASP 6.6.1, with our DFT code for the band edges and the permittivity, and pydefect 0.10.1 for the correction", "known_error": "Hydrogen's levels were 0.07 eV from measured ones on average in eight semiconductors; formation energies were 0.5 eV off for Schottky and Frenkel pairs, nearly all in halides, and a like calculation of neutral oxygen vacancies was 0.8 eV off."}, "notes": ["Charges from +1 to −1 were calculated, in a supercell of 90 atoms whose images lie 12.6 Å apart. There, at one mean-value k-point, away from Γ, VASP relaxed 13 defect structures with PBEsol, and then, with r²SCAN+rVV10, the best at each charge that the defect held. A relaxation stops, often at its first step in the second functional, once it is predicted to gain under 4 meV more in the first or 8 meV in the second, and that gain is counted. One that runs out of steps may have up to 50 meV left. The size correction (after Kumagai and Oba) uses a static permittivity of 8.2 to 8.3 by axis.", "H₂ is taken as no richer than at 1000 K and 1 bar, and all else is at 0 K. Steam and hydrogen's other gaseous compounds are counted only as solids at 0 K, so in a crystal that hydrogen reduces easily the true formation energy is higher.", "Only its likeliest places were calculated, so a lower one may have been missed. Only the nearest neighbours are listed, so longer bonds may be left out.", "The remaining notes are on the crystal's structure and ground state.", "The gap in r²SCAN+rVV10 is typically 20 to 30% too narrow, by our tests."], "values": {"host_band_gap_eV": 1.77, "stable_charges": [1, -1], "transition_levels": [{"charges": "+1/-1", "above_valence_band_eV": 1.08, "below_conduction_band_eV": 0.69}], "formation_energy_with_fermi_level_at_valence_band_top_eV": {"+1": 0.81, "-1": 2.97}, "formation_energy_with_fermi_level_in_mid_gap_eV": 1.7, "growth_for_these_energies": {"favours_the_defect": "most", "chemical_potentials_from_elements_at_0_K_eV": {"H": -0.71}, "in_equilibrium_with": ["H₂ gas at 1000 K and 1 bar"]}}, "structure": {"cell": {"a": 4.211, "c": 28.906}, "sites": [["Mg", "4e", 0, 0, 0.4066], ["Cd", "2a", 0, 0, 0], ["Cd", "4e", 0, 0, 0.1875], ["Te", "2c", 0, 0.5, 0.25], ["S", "4f", 0, 0.5, 0.0495], ["S", "4f", 0, 0.5, 0.6375]], "relaxed_in": "r²SCAN+rVV10", "starting_structure": "a calculated one, made by putting other elements into a structure from the Materials Project or the Crystallography Open Database and relaxing it with the learned potential PET-OMat"}, "ground_state": {"method": "r²SCAN+rVV10", "program": "our DFT code", "energy_above_hull_meV_per_atom": 51, "magnetic_order": "none"}, "notes_on_the_results": {"notes": ["Aligned by the mean electrostatic potential, HSE06's valence-band top lies 0.26 eV below r²SCAN+rVV10's, and its conduction-band bottom 0.18 eV above r²SCAN+rVV10's, whose gap is 1.32 eV with the supercell's settings. These values leave out spin–orbit coupling, which narrows the ground state's gap by 0.09 eV. Unless it is said below, a deep level stays put while those edges move, so its depth changes by that edge's shift.", "The level (+1/−1) takes more than one electron at once (negative U), and there the charge 0 lies 0.65 eV higher by a hydrogen-like estimate.", "At a charge of +1, it has 1 S at 1.34 Å, and one Cd atom has moved 1.1 Å away from it. At a charge of −1, it has 2 Cd at 2.10 Å and 2 Mg at 2.24 to 2.34 Å."]}, "run_times": {"this_property": ["Our DFT code, r²SCAN single point, 2 runs (10 atoms): 8 s (49 k-points) and 33 s (243 k-points) on 4 vCPUs (Intel Xeon).", "Our DFT code, r²SCAN single point with band energies, 2 runs (10 atoms, 49 k-points): 5 s (bands at 8 k-points) and 15 s (bands at 34 k-points) on 4 vCPUs (AMD EPYC).", "Our DFT code, HSE06 single point with band energies (10 atoms, 81 k-points, bands at 1 k-point): 97 s on 16 vCPUs (AMD EPYC).", "Our DFT code, r²SCAN single point with band energies (10 atoms, 81 k-points, bands at 4 k-points): 11 s on 4 vCPUs (AMD EPYC).", "Our DFT code, r²SCAN DFPT Γ-point phonons, permittivity and Born charges with their ground state (10 atoms, 81 k-points, 200-point k-mesh for the density and further k-points of its own for the field's response): 67 s on 16 vCPUs (AMD EPYC).", "pydefect, finite-size charge corrections, 13 runs: 2 to 3 s each on 4 vCPUs (AMD EPYC), summing to 30 s.", "Its runs, timed or not, include those on the perfect crystal, and any on an element, but not those behind its hull of competing phases."]}}